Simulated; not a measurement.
{"formula": "Pb2ZrTiO6", "space_group": "R3m", "property": "point defect", "of": {"defect": "Hf on Pb's site", "site": ["Pb", "3a", 0, 0, 0]}, "method": {"name": "DD-RSH-CAM supercell at one k-point, with the atoms relaxed from where r²SCAN left them after a search in PBEsol, and corrected for its size", "program": "VASP 6.6.1, with our DFT code for the band gap and the permittivities, and pydefect 0.10.1 for the correction", "known_error": "Only four levels of V to Ni in semiconductors were checked, which were 0.5 eV from measured ones on average and up to 1.2; those tests had no relaxation in the hybrid and no 4d or 5d guest. This method failed a later check on impurities of many sorts, though it would have passed without the cases in Ge. It missed 6 of 24 measured levels, and we allowed at most a fifth. With each missed one put at a band edge, it was off by 19% of the gap on average, and a guess of mid-gap by 28%. That leaves out 82 more, which it hadn't settled or hadn't been run for. Of the 17 in hosts other than Ge it missed 3, and was off by 14%, against that guess's 25%."}, "notes": ["Each charge's spin was chosen at a k-point that splits degenerate levels, and in PBEsol unless another came close there, so a higher one may be the true one. Only the nearest neighbours are listed, so longer bonds may be left out. An element's sites are numbered in the order in which the structure lists them.", "Spin–orbit coupling is left out, though it is strong in the 5d shell of Hf, so any level or spin that involves that shell is less sure.", "The remaining notes are on the crystal's structure and ground state.", "In a wide-gap oxide of Ti, V, Nb, Ta, Mo or W, the gap in r²SCAN is typically 0 to 15% below the measured edge of absorption, by our tests."], "caution": "Some of these results are doubtful; see the notes after them.", "structure": {"cell": {"a": 5.735, "c": 14.245}, "sites": [["Pb", "3a", 0, 0, 0], ["Pb", "3a", 0, 0, 0.4975], ["Zr", "3a", 0, 0, 0.7296], ["Ti", "3a", 0, 0, 0.2297], ["O", "9b", 0.1667, 0.8333, 0.2936], ["O", "9b", 0.1768, 0.8232, 0.7987]], "relaxed_in": "r²SCAN", "starting_structure": "a calculated one from the Materials Project"}, "values": {"stable_charges": null, "transition_levels": null}, "ground_state": {"method": "r²SCAN", "program": "our DFT code", "energy_above_hull_meV_per_atom": 31, "magnetic_order": "none"}, "notes_on_the_results": {"notes": ["Charges from +2 to 0 were calculated, in a supercell of 60 atoms whose images lie 10.0 Å apart. There, at one mean-value k-point, away from Γ, VASP relaxed 21 defect structures with PBEsol, and then, with r²SCAN, the best at each charge that the defect held. A relaxation stops, often at its first step in the second functional, once it is predicted to gain under 4 meV more in the first or 8 meV in the second, and that gain is counted. One that runs out of steps may have up to 50 meV left. The size correction (after Kumagai and Oba) uses a static permittivity of 30 to 171 by axis. Each of two sites of Pb had its own search through the charges. The numbers here are for the site Pb1, on which the defect costs least in PBEsol at a charge of +2.", "The defect's levels aren't settled, since at a charge of 0 the whole cell rearranged. Started from the same rearrangement, the perfect supercell gains nothing that matters in PBEsol, so the rearrangement is the defect's own, and reaches too far for this cell. The study goes on without counting those runs of the defect, so none of the numbers below is settled. That leaves no calculated state at a charge of 0, though one there may be stable. It may lie far lower, so any formation energy below may be far too high, and any charge beyond those that were calculated is a guess.", "VASP then relaxed the perfect cell and two of the defect's structures in DD-RSH-CAM, on the same lattice. The perfect cell's atoms moved by up to 0.05 Å, which gained 0.11 eV, and the defect's structures were given the same moves beforehand. The valence-band top is the perfect cell's highest level, moved by r²SCAN's step from its k-point to the true top. The gap of 4.36 eV is DD-RSH-CAM's by our DFT code on r²SCAN's structure, less the 0.01 eV by which relaxing narrowed it at the cell's k-point. These values leave out spin–orbit coupling, which narrows the ground state's gap by 0.04 eV. DD-RSH-CAM's share of exact exchange falls from 100% at short range to 16% at long range, which is the inverse of the crystal's electronic permittivity, and is half way between at 0.3 Å. Where a band edge is made of d levels whose shell isn't full, DD-RSH-CAM's gap can be far too wide: by 1 to 3 eV in the monoxides from MnO to NiO (Liu et al., 2020, J. Phys.: Condens. Matter 32, 015502). In our tests it is 0.7 eV too wide in TiO₂, whose shell is empty, and in LiCoO₂, whose cobalt has no moment, it is 6.5 eV where HSE06 gives 4.2.", "As the Fermi level rises through the gap, the defect's charge goes from +2 to +1, then 0. (+2/+1) lies 2.90 eV above the valence-band top and 1.46 eV below the conduction-band bottom. (+1/0) isn't settled: at a charge of 0, a state that holds its electron may be missing. It isn't known whether the defect can turn negative.", "Counting from the valence-band top, the study from r²SCAN's energies, in HSE06's gap of 3.9 eV, has (+2/+1) at 3.18 eV; (+1/0) not settled. That puts (+2/+1) 0.70 eV below HSE06's conduction-band bottom. That study's energy at a charge of +1 isn't plain r²SCAN's, whose self-interaction tends to spread a carrier. The trapped electron's energy is taken from its orbital, as calculated in the same structure without that carrier.", "At a charge of +2, it has 6 O at 1.96 to 2.28 Å, where Pb had 3 O at 2.39 Å, and lies 0.7 Å off the site. At a charge of +1, with one unpaired electron and 97% of the atoms' spin on one Ti, it has 6 O at 1.96 to 2.28 Å, where Pb had 3 O at 2.39 Å, and lies 0.7 Å off the site.", "The defect's own relaxation in DD-RSH-CAM gained 0.17 eV at +2 and 0.21 eV at +1. With self-interaction taken out, the study in r²SCAN traps an electron 0.70 eV from the conduction-band bottom, at a charge of +1. Methods can differ by half an eV or more on such a carrier, even on one structure.", "At a charge of +1 the defect can capture a hole from the valence-band top, which frees 2.90 eV. Its luminescence isn't settled, since its levels aren't, so these numbers are only for information. The atoms then move, by 3.4 amu^½ Å in mass-weighted distance, and give 1.18 eV to phonons, so the emission peaks at 1.72 eV. Of that relaxation, 0.32 eV is the correction for the cell's size, mostly for the ions' polarisation beyond it. The motion and its forces are only those within the cell. By the forces that set off that motion, the phonons' mean energy is 78 meV, and so the Huang–Rhys factor is 15. That makes the band 0.71 eV wide at half its height in the cold, and 0.75 eV at 300 K. The two states' parabolas cross 0.63 eV up, which is the classical barrier to capture without light. Any error in DD-RSH-CAM's gap passes into these energies.", "At a charge of 0 at least one starting structure didn't settle, or rearranged the whole cell, and is left out. Where Hf has a partly filled d or f shell, its levels are less sure, since its starting structures and spins come from semilocal functionals, and a hybrid too can misplace such a shell.", "The levels on the other site are only for information, and are from r²SCAN's energies, counted from HSE06's valence-band top. On Pb2 it costs 0.07 eV more in mid-gap, and has (+2/+1) at 3.19 eV; (+1/0) not settled. So a lower state on another site may have been missed.", "No functional gave this defect settled charges or levels, so there are none to compare.", "The remaining notes are on the crystal's structure and ground state.", "Another structure of this formula, one from the Materials Project in space group P4mm, lies 10 meV per atom below the crystal."]}, "run_times": {"this_property": ["Our DFT code, r²SCAN DFPT permittivity and Born charges with their ground state (10 atoms, 4×4×4 k-mesh, further k-points of its own for the field's response): 16 s on 4 vCPUs (AMD EPYC).", "Our DFT code, RPA@r²SCAN dielectric matrix at one q-point with its ground state (10 atoms, 4 k-points, 1,214 empty bands, 150 eV screening cutoff): 10 s on 16 vCPUs (AMD EPYC).", "Our DFT code, DD-RSH-CAM single point (10 atoms, 50 k-points): 21 s on 16 vCPUs (AMD EPYC).", "Our DFT code, DD-RSH-CAM's screened stand-in single point with band energies (10 atoms, 50 k-points, bands at 3 k-points): 44 s on 16 vCPUs (AMD EPYC).", "Our DFT code, r²SCAN single point (10 atoms, 4×4×4 k-mesh): 6 s on 4 vCPUs (AMD EPYC).", "Our DFT code, HSE06 single point with band energies (10 atoms, 50 k-points, bands at 3 k-points): 34 s on 16 vCPUs (AMD EPYC).", "Our DFT code, r²SCAN single point with band energies (10 atoms, 5×5×5 k-mesh, bands at 4 k-points): 7 s on 4 vCPUs (AMD EPYC).", "Our DFT code, r²SCAN DFPT Γ-point phonons, permittivity and Born charges with their ground state (10 atoms, 4×4×4 k-mesh, further k-points of its own for the field's response): 17 s on 16 vCPUs (AMD EPYC).", "Our DFT code, r²SCAN DFPT Γ-point phonons with their ground state (10 atoms, 320 k-points): 36 s on 16 vCPUs (AMD EPYC).", "pydefect, finite-size charge corrections, 37 runs: 2 to 6 s each on 4 vCPUs, summing to 2.0 min.", "Its runs, timed or not, include those on the perfect crystal, and the semilocal search for the defect's structures."]}}